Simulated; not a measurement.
{"property": "binding of a point defect to a dislocation", "host": "GaN", "host_structure": "wurtzite", "dislocation": "threading edge (a-type) dislocation", "burgers_vector": "1/3⟨11-20⟩, 3.18 Å long", "line": "[0001]", "glide_plane": "{1-100}", "form": "5/7 ring (rings as seen along the line)", "defect": "F in place of N", "series": ["Substitutes for N, and its vacancy, at the threading edge (a-type) dislocation (5/7 ring) in GaN, by defect", "F in place of N at the dislocations of GaN, by dislocation"], "definition": "The defect's energy in the perfect crystal less that at its best place found at the core, each over the same cell without it, so that a positive value means attraction. The defect is defined by the atoms added and removed, and may take any shape. The main value has the Fermi level 51% of the way up each method's own gap, which is about as near to the middle as the clean cores stay neutral in HSE06, and on each side the charge that HSE06 makes stable there, among those found. The cores' own bands keep their filling.", "cell": "A periodic cell of 680 atoms, 10.4 Å long along the line, has two straight dislocations of opposite sign. Each lies 17 Å from the nearest other, and the cell was strained to cancel its mean stress, except along the line. One dislocation takes the defect.", "method": "Plane-wave PAW DFT in our DFT code, at 0 K, with no vibrations or spin–orbit coupling. Every run has a cutoff of 330 eV (the middle of its fade, and below the program's default for many elements) and Gaussian smearing of 0.01 eV. r²SCAN relaxed the structures, at its own lattice. The values in HSE06 and a dielectric-dependent r²SCAN hybrid (18.4% exact exchange, which is 1/ε∞ in r²SCAN) are single points on those. Each supercell's energy follows our DFT code's search for lower electronic states, magnetic ones included. The reference is a perfect supercell of 672 atoms with the same length along the line. Forces are under 0.02 eV/Å, at the k-point (¼, ¼, ¼). Charged cells have Kumagai and Oba's correction, with r²SCAN's static permittivity (a mean of 9.9), and the two cells are aligned by the potential at the atoms farthest from the cores. A charge counts only where our own test finds its carriers bound to the defect, and not spread through the cell or along a core. A carrier that only a hybrid's own relaxation would trap is missed.", "search": "At the core the learned potential PET-MAD made 60 relaxations, from unlike sites and from random leaps. At each charge of the main search another learned potential relaxed 40 starts. DFT relaxed 7 structures: the lowest of those and some sites picked for their strain or bonding, and at other charges its own lowest and some with a bond opened. The perfect crystal was searched likewise, with 8 in DFT.", "known_errors": "This kind of calculation missed its small check against measurements. In Si, r²SCAN binds neutral O 44% and neutral B 90% more strongly than measured, and neutral Au 53% more weakly, though measurements average over sites. A weaker check of sites, mostly against images of nitride alloys, passed with 9 of 10: in eight cases in GaN, AlN and diamond (four from one experiment) r²SCAN puts the solute on the observed side of the core, as its size alone would, and in GaN it picks the dislocation that gathers more Al, but not the one that gathers more Mg. Binding energies in other hosts, and the charge levels, are unchecked. In 15 repeats, a cell with 1.8 times the atoms changed r²SCAN's binding by 0.025 eV (3%) on average, and by up to 0.08 eV (20%) for a charged dopant in GaAs. In 5, a longer line changed it by 0.016 eV (1%) on average. In 29 random cases, two searches from different seeds, one twice as wide and neither with exchanges of atoms, gave main values within 0.05 eV in 25. For a vacancy and an interstitial in SiC they differed by 0.6 and 0.7 eV (19 and 66%). In 6 cases the energy at some charge differed by over 0.1 eV, so the other charges and the levels are less sure. On 67 bindings in 14 semiconductors, r²SCAN in VASP differed by 0.024 eV (2%) on average, and at most by 0.18 eV (43%), for Cu in InP. That leaves out five in which VASP ended in another spin state, and those in which it gave no value. In 58 tests of r²SCAN, PBEsol and RPBE on small cells, these settings gave forces within 0.5% of those at 600 eV with the default cores.", "charge": {"at_the_core": 0, "in_the_perfect_crystal": 2}, "binding_energy_eV": {"r²SCAN": 2.84, "HSE06": 2.5, "dielectric-dependent r²SCAN hybrid": 2.85}, "agreement": "All find attraction. They span 0.35 eV, or 13% of their mean size.", "by_charge": {"+2": {"r²SCAN at the core": "changes the other dislocation's bonds, probably by passing carriers to it", "r²SCAN in the perfect crystal": "4 Ga at 2.21–2.25 Å, 0.0 μB"}, "+1": {"r²SCAN at the core": "3 Ga at 1.96–2.22 Å, 1.0 μB", "r²SCAN in the perfect crystal": "3 Ga at 2.04–2.06 Å, 1.0 μB", "binding_eV": {"r²SCAN": 3.82}}, "0": {"r²SCAN at the core": "3 Ga at 1.93–2.30 Å, 0.0 μB", "r²SCAN in the perfect crystal": "3 Ga at 1.93–2.27 Å, 0.0 μB", "binding_eV": {"r²SCAN": 4.62, "HSE06": 4.58}}, "−2": {"r²SCAN at the core": "leaves electrons in a band", "r²SCAN in the perfect crystal": "leaves electrons in a band"}}, "charge_levels": {"about": "Transitions between the charges that count, in eV above the perfect crystal's valence edge, so with no shallow, hydrogen-like ones. HSE06 has only the charges that r²SCAN makes stable in or near its gap, at the core or in the crystal. The core's are given only within the window in which the clean core stays neutral, as judged by the clean array's bands and by opening a bond to trap two carriers, with like trials of one.", "r²SCAN": {"crystal's_gap": 2.37, "in_the_perfect_crystal": {"+2/0": 2.1}, "window": [1.14, 1.99], "at_the_core": "none found", "binding_eV_with_the_Fermi_level_at_the_window's_ends": [2.7, 4.4]}, "HSE06": {"crystal's_gap": 3.21, "in_the_perfect_crystal": {"+2/0": 2.68}, "window": [1.6, 2.8], "at_the_core": "none found", "binding_eV_with_the_Fermi_level_at_the_window's_ends": [2.42, 4.58]}}, "by_place": {"about": "r²SCAN's binding at each unlike place that it relaxed, with the charge 0 there and in the perfect crystal. It leaves out 2 where the defect didn't hold that charge or the other dislocation changed, which may be lower.", "columns": ["x from the core's middle (Å)", "y", "the clean site's volume (% over the crystal's)", "nearest atoms", "binding (eV)"], "rows": [[-1.4, -0.2, -3.5, "3 Ga at 1.93–2.30 Å", 4.62], [0.9, 4.0, 18.4, "2 Ga at 1.91–2.01 Å", 1.53]]}, "structures_in_r²SCAN": {"about": "Of the main states. Atoms are given in Å from the guest, with z along the line, and at the core y normal to {1-100}. The crystal's nearest neighbours are 1.95 Å apart. A Löwdin charge depends on its basis, and suits only a comparison of the two places.", "clean_core": {"period_ang": 5.18, "in_5.18_ang_of_line": {"rings_of_3_4_5_or_7_atoms": {"4": 1, "5": 2, "7": 2}, "atoms_without_their_four_usual_neighbours": {"Ga bonded to 1 Ga and 3 N": 2, "N bonded to 3 Ga and 1 N": 2}}, "shortest_and_longest_bonds_ang": {"Ga–N": [1.87, 2.1], "Ga–Ga": [2.23, 2.23], "N–N": [1.57, 1.57]}, "least_and_greatest_bond_angle_deg": [81, 135]}, "at_the_core": {"ang_from_the_core's_middle": 1.4, "side": "level with its middle", "clean_site's_Voronoi_volume_percent_over_the_crystal's": -3.5, "clean_site's_neighbours": {"Ga": 3, "N": 1}, "electron's_potential_energy_at_the_clean_site_over_the_far_atoms'_eV": -0.88, "nearest_atoms": "3 Ga at 1.93–2.30 Å", "ang_off_its_site": 0.71, "host_atoms_that_moved_over_0.3_bonds": 0, "Lowdin_charge_e": -0.39, "moment_added_to_the_cell_muB": 0.0, "atoms": ["F 0.00 0.00 0.00", "Ga -1.04 1.46 0.71", "Ga 0.05 -1.80 0.74", "Ga 0.43 0.23 -2.25", "N -2.61 0.53 0.04", "N 2.69 0.14 0.10", "N -1.52 -2.52 0.02", "N 0.02 -1.62 -2.60", "N 1.50 -2.67 0.00", "N 0.02 -1.61 2.61", "N -0.98 1.41 -2.59", "N -1.00 1.41 2.62", "N -0.39 3.16 0.07", "Ga 0.38 0.23 3.15", "Ga 2.65 0.19 -1.77", "Ga -2.86 -1.32 0.69", "Ga -2.60 0.53 -1.92", "Ga 2.93 -1.58 0.70", "Ga -1.50 -2.48 -1.91"]}, "in_the_perfect_crystal": {"nearest_atoms": "4 Ga at 2.21–2.25 Å", "ang_off_its_site": 0.02, "host_atoms_that_moved_over_0.3_bonds": 0, "Lowdin_charge_e": -0.41, "moment_added_to_the_cell_muB": 0.0, "charge_correction_eV": 0.23, "atoms": ["F 0.00 0.00 0.00", "Ga -1.81 1.05 0.72", "Ga 1.81 1.05 0.72", "Ga 0.00 -2.09 0.72", "Ga 0.00 0.00 -2.25", "N 1.59 0.92 2.59", "N -1.59 0.92 2.59", "N 0.00 -1.84 2.59", "N -1.59 2.76 -0.01", "N 1.59 2.76 -0.01", "N 3.19 -0.01 -0.01", "N -3.19 -0.01 -0.01", "N 1.60 0.92 -2.60", "N -1.60 0.92 -2.60", "N 1.60 -2.76 -0.01", "N -1.60 -2.76 -0.01", "N 0.00 -1.85 -2.60", "Ga 0.00 0.00 3.22"]}}, "run_times": ["r²SCAN relaxation of the host alone in the dipole's cell, with a search for lower electronic states, in our DFT code (680 atoms): 716 s on 32 vCPUs (AMD EPYC).", "a search of a defect's sites and shapes, with the learned potential PET-MAD, 2 runs (672 to 680 atoms): 217 to 354 s each on 16 vCPUs (AMD EPYC, Intel Xeon).", "r²SCAN relaxation of the defect in the dipole's cell, with a search for lower electronic states, in our DFT code, 7 runs (680 atoms): 39 to 233 s each on one H100.", "relaxations with a learned potential, and not DFT, 8 runs (672 to 680 atoms): 8 to 20 s each on one shared H100.", "HSE06 single point of the defect in the dipole's cell, with a search for lower electronic states, in our DFT code, 2 runs (680 atoms): 87 to 102 s each on one H100.", "HSE06 single point of the host alone in the dipole's cell, with a search for lower electronic states, in our DFT code (680 atoms): 82 s on one H200.", "r²SCAN relaxation of carriers that the clean core traps, in the dipole's cell, with a search for lower electronic states, in our DFT code, 8 runs (680 atoms): 849 to 7,930 s each on 32 vCPUs (AMD EPYC, Intel Xeon).", "HSE06 single point of carriers that the clean core traps, in the dipole's cell, with a search for lower electronic states, in our DFT code (680 atoms): 81 s on one H200.", "HSE06 single point of carriers that the clean core traps, in the dipole's cell, with a search for lower electronic states, in our DFT code, which lacked memory, which ended unfinished, 2 runs: 1,115 to 1,373 s each on 60 vCPUs (Intel Xeon).", "HSE06 single point of carriers that the clean core traps, in the dipole's cell, with a search for lower electronic states, in our DFT code (680 atoms): 106 s on one H100.", "HSE06 single point of carriers that the clean core traps, in the dipole's cell, with a search for lower electronic states, in our DFT code (680 atoms): 3,462 s on 32 vCPUs (Intel Xeon).", "dielectric-dependent r²SCAN hybrid single point of the defect in the dipole's cell, with a search for lower electronic states, in our DFT code (680 atoms): 111 s on one H100.", "dielectric-dependent r²SCAN hybrid single point of the host alone in the dipole's cell, with a search for lower electronic states, in our DFT code (680 atoms): 101 s on one H200.", "r²SCAN relaxation of the host alone in the perfect supercell, with a search for lower electronic states, in our DFT code (672 atoms): 531 s on 32 vCPUs (AMD EPYC).", "r²SCAN relaxation of the defect in the perfect supercell, with a search for lower electronic states, in our DFT code, 8 runs (672 atoms): 38 to 118 s each on one H100.", "HSE06 single point of the defect in the perfect supercell, with a search for lower electronic states, in our DFT code, 2 runs (672 atoms): 82 s each on one H100.", "HSE06 single point of the host alone in the perfect supercell, with a search for lower electronic states, in our DFT code (672 atoms): 81 s on one H100.", "dielectric-dependent r²SCAN hybrid single point of the defect in the perfect supercell, with a search for lower electronic states, in our DFT code (672 atoms): 105 s on one H100.", "dielectric-dependent r²SCAN hybrid single point of the host alone in the perfect supercell, with a search for lower electronic states, in our DFT code (672 atoms): 99 s on one H200."]}